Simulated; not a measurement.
{"material": "amorphous In₅₁Zn₂₈Ga₂₁ oxide", "family": "amorphous oxide semiconductors", "design": {"base": "In", "second": "Ga", "second_percent": 21, "third": "Zn", "third_percent": 28, "fourth": null, "fourth_percent": 0}, "nominal_atomic_percent": {"Ga": 8.9, "In": 21.61, "O": 57.63, "Zn": 11.86}, "method": "One cell of this glass, which learned potentials quenched from the melt and DFT then relaxed. One cell's values scatter about the glass's. Springs kept the hot anions from pairing. So fast a quench leaves more disorder than a real glass has, and the composition may really crystallise or unmix. VASP then calculated the cells in r²SCAN+rVV10 at one k-point, without spin. A cell counts as relaxed if no force is over 0.15 eV/Å. A learned potential proposes how the ions follow a strain or a field, and directions in which it slides are pinned. That can leave one cell's modulus a fifth too high. The moduli are Voigt's averages, an upper bound. Neighbours are counted within 1.32 times the cation's usual distance to its three nearest anions, and their means are over the cations. The mean bond length averages each kind of bond's median. The formation energy is from the elements' crystals and molecules, whose runs had their own cutoff and k-meshes, with no correction. The electrons' responses are plain r²SCAN's. The spectrum is of independent electrons on a finer mesh, with the empty bands raised by HSE06's shift. Tauc's line is fitted where α is 30,000 to 200,000 per cm, and no gap is given where it ends well below the cells' lowest transitions. The index is at 633 nm, from ε∞ in a finite field, with that spectrum's dispersion.", "check_against_measurements": {"summary": "Against measurements on dense films and bulk glasses of oxides and oxynitrides, this method's mean error, and its root-mean-square error in a change, were: density 1% low and 5% (45 cases); Young's modulus 18% low and 21% (29 cases); index 1% high and 3% (34 cases); dielectric constant κ 3% low and 37% (76 cases); Tauc gap 13% low and 23% (31 cases, and 1 with no value). Over amorphous materials of all sorts, they were 1% high and 2% for 50 bond lengths, and 1% high and 13% for 53 coordination numbers. No formation energy or thermal conductivity was compared.", "properties": {"density": {"bar": "met", "least_change_taken_as_resolved": "12%"}, "Young's modulus": {"bar": "missed, with an error in a change of 21% (23% among films), against a bar of 11% and 64% for predicting no change", "least_change_taken_as_resolved": "26%"}, "refractive index": {"bar": "missed, with an error in a change of 4.1% among films, against a bar of 3.5% and 19% for predicting no change", "least_change_taken_as_resolved": "7%"}, "dielectric constant κ": {"bar": "missed, with an error in a change of 37% (45% among films), against a bar of 15% and 90% for predicting no change", "least_change_taken_as_resolved": "57%"}, "mean bond length": {"bar": "missed, with an error in a change of 2.7% among films, against a bar of 2% and 22% for predicting no change", "least_change_taken_as_resolved": "4%"}, "mean coordination number": {"bar": "missed, with an error in a change of 13% (15% among films), against a bar of 10% and 69% for predicting no change", "least_change_taken_as_resolved": "17%"}}}, "atoms_in_the_cell": {"Ga": 9, "In": 23, "O": 60, "Zn": 12}, "density_g_per_cm3": 6.473, "youngs_modulus_gpa": 114.422, "mean_coordination": 5.227, "mean_bond_length_angstrom": 2.088, "formation_energy_ev_per_atom": -1.785, "bulk_modulus_gpa": 120.142, "shear_modulus_gpa": 42.654, "failures": [], "structure_from_the_learned_potential": {"cubic_cell_side_angstrom": 10.893, "positions_angstrom": {"Ga": [[1.088, 4.967, 7.156], [4.67, 2.123, 10.766], [10.203, 6.294, 1.101], [1.432, 2.539, 9.154], [1.191, 0.251, 3.502], [6.353, 9.366, 7.45], [9.319, 5.237, 9.279], [3.565, 0.125, 5.695], [6.119, 6.727, 2.527]], "In": [[7.891, 4.259, 1.176], [8.803, 1.489, 3.298], [6.486, 1.487, 5.904], [2.025, 2.627, 1.328], [9.402, 7.292, 6.836], [7.377, 4.373, 4.958], [8.879, 10.451, 8.659], [9.881, 2.783, 6.572], [7.175, 7.512, 10.229], [2.251, 3.023, 5.007], [3.894, 5.884, 4.997], [5.189, 3.271, 2.694], [6.862, 9.743, 3.365], [0.992, 0.032, 7.719], [1.436, 8.12, 5.338], [0.804, 8.051, 9.301], [4.294, 4.032, 7.722], [1.843, 5.313, 10.393], [1.624, 8.144, 2.003], [7.329, 0.335, 0.5], [9.474, 10.224, 5.589], [1.78, 10.721, 10.835], [3.74, 8.23, 8.186]], "O": [[2.853, 4.612, 6.312], [2.852, 1.78, 10.249], [1.935, 10.118, 6.076], [8.712, 5.982, 5.29], [2.659, 1.133, 4.288], [3.707, 4.187, 3.754], [0.462, 4.037, 5.598], [1.997, 6.633, 3.918], [5.286, 2.662, 8.948], [4.79, 10.254, 4.346], [10.535, 9.225, 8.108], [4.765, 7.21, 3.637], [4.422, 1.706, 6.405], [4.487, 10.04, 7.193], [10.349, 4.302, 8.005], [7.46, 7.827, 3.13], [9.604, 5.004, 2.298], [6.826, 0.286, 7.66], [8.151, 6.47, 8.409], [5.923, 7.816, 6.574], [4.049, 1.745, 1.744], [5.157, 5.585, 8.894], [8.216, 9.095, 7.067], [5.626, 4.938, 6.086], [10.718, 6.241, 10.055], [1.261, 6.223, 1.303], [8.46, 3.795, 10.0], [5.395, 0.45, 10.299], [7.689, 2.981, 6.889], [10.493, 0.655, 4.285], [0.332, 0.958, 9.636], [10.198, 8.361, 5.129], [2.622, 7.074, 9.521], [5.679, 6.856, 0.731], [10.192, 7.775, 2.244], [8.43, 6.176, 0.297], [3.305, 7.591, 6.211], [1.099, 0.787, 1.726], [8.26, 9.341, 10.475], [1.252, 3.481, 3.067], [1.427, 2.056, 7.317], [7.718, 0.129, 4.756], [6.66, 4.96, 2.881], [1.721, 9.403, 3.571], [5.84, 10.183, 1.66], [8.493, 2.23, 1.394], [9.101, 3.124, 4.558], [2.21, 4.236, 8.66], [2.315, 9.739, 9.0], [0.606, 6.786, 7.129], [8.335, 1.207, 9.782], [6.544, 2.485, 4.049], [8.541, 10.538, 2.158], [5.842, 3.491, 0.646], [3.199, 9.555, 1.113], [0.491, 9.046, 0.294], [0.616, 3.386, 10.739], [5.654, 8.67, 9.247], [9.825, 0.737, 7.079], [3.281, 4.454, 0.804]], "Zn": [[7.311, 2.673, 8.822], [4.057, 10.763, 2.503], [6.375, 6.162, 7.457], [2.27, 5.166, 2.65], [9.609, 9.271, 1.136], [9.816, 2.281, 10.64], [4.953, 0.746, 8.331], [9.175, 7.116, 3.766], [4.919, 5.217, 10.794], [10.51, 4.283, 3.805], [4.822, 9.482, 0.036], [4.791, 8.467, 5.132]]}}, "structure_relaxed_by_dft": {"cubic_cell_side_angstrom": 10.874, "positions_angstrom": {"Ga": [[1.091, 4.958, 7.148], [4.662, 2.119, 10.752], [10.183, 6.291, 1.104], [1.43, 2.534, 9.131], [1.188, 0.247, 3.493], [6.342, 9.364, 7.437], [9.304, 5.219, 9.256], [3.556, 0.13, 5.689], [6.105, 6.727, 2.52]], "In": [[7.868, 4.258, 1.178], [8.773, 1.488, 3.292], [6.458, 1.49, 5.885], [2.019, 2.608, 1.332], [9.383, 7.287, 6.828], [7.363, 4.37, 4.947], [8.876, 10.45, 8.648], [9.846, 2.785, 6.546], [7.165, 7.501, 10.199], [2.27, 3.001, 5.026], [3.884, 5.88, 4.988], [5.169, 3.273, 2.682], [6.857, 9.728, 3.364], [0.998, 0.032, 7.697], [1.436, 8.104, 5.325], [0.808, 8.024, 9.262], [4.287, 4.008, 7.692], [1.838, 5.296, 10.387], [1.633, 8.128, 1.987], [7.31, 0.337, 0.494], [9.464, 10.211, 5.58], [1.783, 10.689, 10.804], [3.745, 8.195, 8.178]], "O": [[2.846, 4.621, 6.306], [2.841, 1.757, 10.23], [1.916, 10.099, 6.047], [8.696, 5.97, 5.298], [2.666, 1.124, 4.261], [3.701, 4.171, 3.766], [0.461, 4.019, 5.589], [1.976, 6.603, 3.934], [5.268, 2.658, 8.935], [4.808, 10.255, 4.352], [10.518, 9.216, 8.083], [4.734, 7.217, 3.616], [4.391, 1.751, 6.378], [4.47, 10.039, 7.186], [10.345, 4.262, 8.006], [7.457, 7.811, 3.142], [9.584, 4.996, 2.303], [6.808, 0.311, 7.641], [8.134, 6.463, 8.397], [5.922, 7.809, 6.549], [4.041, 1.734, 1.742], [5.143, 5.58, 8.858], [8.204, 9.086, 7.064], [5.613, 4.929, 6.059], [10.696, 6.228, 10.041], [1.267, 6.204, 1.309], [8.434, 3.794, 9.992], [5.391, 0.44, 10.286], [7.665, 2.996, 6.871], [10.469, 0.656, 4.271], [0.324, 0.951, 9.604], [10.184, 8.344, 5.124], [2.627, 7.05, 9.521], [5.652, 6.872, 0.719], [10.194, 7.774, 2.247], [8.395, 6.181, 0.324], [3.3, 7.581, 6.209], [1.089, 0.765, 1.707], [8.239, 9.33, 10.451], [1.259, 3.442, 3.073], [1.49, 2.039, 7.286], [7.706, 0.133, 4.758], [6.64, 4.959, 2.886], [1.733, 9.378, 3.561], [5.828, 10.16, 1.664], [8.459, 2.23, 1.391], [9.077, 3.123, 4.542], [2.221, 4.23, 8.655], [2.319, 9.712, 8.971], [0.602, 6.781, 7.15], [8.317, 1.212, 9.762], [6.53, 2.471, 4.022], [8.524, 10.522, 2.153], [5.838, 3.493, 0.643], [3.191, 9.523, 1.114], [0.49, 9.022, 0.274], [0.612, 3.381, 10.726], [5.643, 8.654, 9.225], [9.821, 0.753, 7.065], [3.283, 4.426, 0.81]], "Zn": [[7.29, 2.674, 8.803], [4.045, 10.744, 2.508], [6.379, 6.146, 7.422], [2.259, 5.144, 2.659], [9.598, 9.263, 1.129], [9.795, 2.275, 10.623], [4.932, 0.746, 8.333], [9.177, 7.096, 3.766], [4.909, 5.218, 10.757], [10.506, 4.268, 3.795], [4.821, 9.441, 0.054], [4.778, 8.463, 5.121]]}}, "run_times": ["melt and quench on the learned potential PET-MAD-S 1.6 (with VASP's single points, to correct its pressure), 6 runs (99 to 104 atoms): 2,893 to 6,132 s each on 16 vCPUs (AMD EPYC, Intel Xeon).", "r²SCAN+rVV10 relaxation in VASP, 6 runs (99 to 104 atoms): 1,345 to 5,177 s each on 16 vCPUs (AMD EPYC, Intel Xeon).", "r²SCAN response to a field in VASP, 4 runs (99 to 104 atoms): 1,340 to 3,200 s each on 16 vCPUs (AMD EPYC, Intel Xeon).", "r²SCAN+rVV10 force constants in VASP, 4 runs (99 to 104 atoms): 1,544 to 3,530 s each on 16 vCPUs (AMD EPYC, Intel Xeon).", "r²SCAN+rVV10 elastic constants in VASP, 6 runs (99 to 104 atoms): 2,815 to 4,278 s each on 16 vCPUs (AMD EPYC, Intel Xeon).", "HSE06 levels in VASP, 4 runs (99 to 104 atoms): 368 to 558 s each on 16 vCPUs (AMD EPYC, Intel Xeon).", "r²SCAN optical spectrum in VASP, 4 runs (99 to 104 atoms): 2,099 to 2,858 s each on 16 vCPUs (AMD EPYC)."]}